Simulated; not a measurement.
{"formula": "KNa2AlH6", "space_group": "R3", "property": "relaxed structure and formation energy", "method": {"name": "r²SCAN", "program": "dft", "known_error": "On compounds other than oxides and halides in our tests, it missed measured formation enthalpies by 0.06 eV per atom and volumes by 1.6% on average. Its competing phases and elements may have used any of our builds. Put on one zero, their energies agreed within 0.13 meV per atom in nine of ten, but about one magnetic run in fifty ended in another state."}, "notes": ["A learned potential took the relaxation's first steps, and DFT finished it. No distortion of lower symmetry was looked for, except any that an order of spins or orbitals brings, so the crystal may be unstable against one.", "The hull is built from a list of measured and predicted phases of these elements, in the same method. Most of those were relaxed by a learned potential and then loosely by DFT, which in a few left the potential's cell as it was.", "The formation energy leaves out zero-point energy, which matters with so much hydrogen.", "A label such as Na1 counts that element's sites, in the structure's order.", "The formation energy is relative to bcc K, bcc Na, fcc Al and H₂ molecules.", "The gap in r²SCAN is typically 20 to 30% too narrow, by our tests."], "structure": {"cell": {"a": 5.567, "c": 15.052}, "sites": [["K", "3a", 0, 0, 0], ["Na", "3a", 0, 0, 0.2285], ["Na", "3a", 0, 0, 0.7512], ["Al", "3a", 0, 0, 0.5518], ["H", "9b", 0.0212, 0.2798, 0.4884], ["H", "9b", 0.121, 0.7254, 0.2914]], "relaxed_in": "r²SCAN", "before_relaxation": {"source": "a calculated one from the Alexandria database", "space_group": "R3", "cell": {"a": 5.573, "c": 14.821}, "sites": [["K", "3a", 0, 0, 0], ["Na", "3a", 0, 0, 0.2234], ["Na", "3a", 0, 0, 0.742], ["Al", "3a", 0, 0, 0.5373], ["H", "9b", 0.0077, 0.2738, 0.4722], ["H", "9b", 0.1095, 0.7091, 0.2783]]}}, "values": {"formation_energy_eV_per_atom": -0.242, "energy_above_hull_meV_per_atom": 61, "cohesive_energy_eV_per_atom": 2.3, "band_gap_eV": 3.34, "gap_is_direct": false, "least_direct_gap_eV": 3.77, "density_g_per_cm3": 1.46, "volume_Å3_per_atom": 13.46, "magnetic_order": "none", "dimensions_of_bonding": 3, "is_polar": true, "nearest_neighbours_Å": {"Al–H": 1.76, "Na–H": 2.17, "K–H": 2.46}, "neighbours": {"K": "6 H (3 at 2.46 and 3 at 3.17 Å) [KH₆ octahedron, uneven bonds, angles 72 to 114°]", "Na1": "6 H (3 at 2.17 and 3 at 2.41 Å)", "Na2": "6 H (3 at 2.24 and 3 at 2.35 Å)", "Al": "6 H (3 at 1.76 and 3 at 1.78 Å) [AlH₆ octahedron, angles 85 to 95°]", "H1": "1 Al at 1.78 Å, 2 Na at 2.24 and 2.41 Å and 1 K at 3.17 Å", "H2": "1 Al at 1.76 Å, 2 Na at 2.17 and 2.35 Å and 1 K at 2.46 Å"}, "shortest_distances_of_other_pairs_Å": {"Na–Al": 3.0, "K–Na": 3.44, "K–Al": 3.65, "Na–Na": 3.88}, "lowest_mixture_of_other_formulas": [{"formula": "Na3AlH6", "space_group": "P2_1/c", "share_of_atoms": 0.5, "formation_energy_eV_per_atom": -0.265, "structure_is_from": "the Materials Project"}, {"formula": "K2NaAlH6", "space_group": "Fm-3m", "share_of_atoms": 0.5, "formation_energy_eV_per_atom": -0.342, "structure_is_from": "the Materials Project"}], "energy_above_that_mixture_meV_per_atom": 61}, "notes_on_the_results": {"notes": ["Through its 6 H, Na1 shares edges with 3 Al, and corners with 6 Na (Na–H–Na 113 to 144°). Through its 6 H, Na2 shares a face with 1 Al, and corners with 6 Na (Na–H–Na 113 to 144°) and 3 Al. Through its 6 H, Al shares a face with 1 Na, edges with 3 Na, and corners with 3 Na. That count leaves out K.", "Another structure of this formula, one from the Materials Project in space group P2_1, lies 44 meV per atom below the crystal. That structure has a formation energy of −0.286 eV per atom and 12.1 Å³ per atom, and is listed with 20 atoms in its primitive cell. On its own mesh of k-points, that structure's gap is 3.1 eV in r²SCAN.", "No moments survive from a start with parallel spins.", "The band gap is indirect, from a point near k = (0.02, −0.01, 1.35) to Γ. The least direct gap lies at Γ. Here k is in the reciprocal axes of the conventional cell."]}, "run_times": {"relaxation_and_ground_state": ["The learned potential PET-MAD, first guess at the structure, which DFT may not use (10 atoms): 16 s on 4 vCPUs (Intel Xeon).", "r²SCAN single point, 2 runs (10 atoms): 11 s (4×4×4 k-mesh, spin-polarised) and 14 s (7×7×7 k-mesh) on 4 vCPUs (Intel Xeon).", "r²SCAN relaxation (10 atoms, 4×4×4 k-mesh, 8 steps): 14 s on 4 vCPUs (Intel Xeon).", "r²SCAN single point with band energies, 3 runs (10 atoms, 4×4×4 k-mesh): from 7 s (bands at 26 k-points) to 13 s (bands at 89 k-points) on 4 vCPUs (Intel Xeon), summing to 29 s.", "Together these used 5.6 vCPU-minutes."]}}